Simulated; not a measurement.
{"formula": "AgCuGa2Se4", "space_group": "I-4", "property": "point defect", "of": {"defect": "Sr on Ag's site"}, "method": {"name": "DD-RSH-CAM supercell at one k-point, with the atoms held where r²SCAN left them after a search in PBEsol, and corrected for its size", "program": "VASP 6.6.1, with our DFT code for the band gap and the permittivities, and pydefect 0.10.1 for the correction", "known_error": "Seventeen donors' levels were 0.19 eV from measured ones on average, but the six deeper than 0.1 eV were 0.4 off and the worst 1.7."}, "notes": ["Charges from +1 to −1 were calculated, in a supercell of 48 atoms whose images lie 10.7 Å apart. There, at one mean-value k-point, away from Γ, VASP relaxed eleven defect structures with PBEsol, and then, with r²SCAN, the best at each charge that the defect held. A relaxation stops, often at its first step in the second functional, once it is predicted to gain under 4 meV more in the first or 8 meV in the second, and that gain is counted. One that runs out of steps may have up to 50 meV left. The size correction (after Kumagai and Oba) uses a static permittivity of 11.4 to 11.9 by axis.", "Only the nearest neighbours are listed, so longer bonds may be left out.", "A shallow level's depth isn't the hybrid's own, since the model takes its mass and permittivity from the study in r²SCAN.", "The remaining notes are on the crystal's structure and ground state.", "r²SCAN puts Cu's and Ag's filled d levels too high, so such a compound's gap is typically 0.6 to 1.1 eV too narrow, and can close."], "structure": {"cell": {"a": 5.785, "c": 11.144}, "sites": [["Ag", "2a", 0, 0, 0], ["Cu", "2c", 0, 0.5, 0.25], ["Ga", "2b", 0, 0, 0.5], ["Ga", "2d", 0, 0.5, 0.75], ["Se", "8g", 0.2352, 0.2361, 0.3682]], "relaxed_in": "r²SCAN", "starting_structure": "a calculated one from the Materials Project"}, "values": {"host_band_gap_eV": 1.82, "stable_charges": [1, 0], "transition_levels": [{"charges": "+1/0", "above_valence_band_eV": 1.81, "below_conduction_band_eV": 0.01, "kind": "shallow donor"}]}, "ground_state": {"method": "r²SCAN", "program": "our DFT code", "energy_above_hull_meV_per_atom": 11, "magnetic_order": "none"}, "notes_on_the_results": {"notes": ["VASP then ran DD-RSH-CAM on three of the defect's structures and on the perfect cell, with the atoms held. Those are the states that were stable in r²SCAN or might become so, and the hybrid hasn't tested any other charge. The valence-band top is the perfect cell's highest level, moved by r²SCAN's step from its k-point to the true top, and the gap of 1.8 eV is DD-RSH-CAM's by our DFT code. DD-RSH-CAM's share of exact exchange falls from 100% at short range to 11% at long range, which is the inverse of the crystal's electronic permittivity, and is half way between at 0.4 Å. In our tests DD-RSH-CAM gives Cu₂O its measured gap, but makes those of CuCl, CuBr and CuI 0.5 to 0.8 eV too wide.", "As the Fermi level rises through the gap, the defect's charge goes from +1 to 0. (+1/0) is shallow: no deeper state of its electron was found, and a hydrogen-like model with a calculated band mass of 0.11 free-electron masses binds it by roughly 0.011 eV. No negative state was found to be stable in the gap.", "Counting from the valence-band top, the study from r²SCAN's energies, in HSE06's gap of 1.3 eV, has (+1/0) shallow, about 0.011 eV from the conduction-band bottom by a hydrogen-like model.", "At a charge of +1, it has 4 Se at 2.88 to 2.93 Å, where Ag had 4 Se at 2.61 Å, and lies 0.3 Å off the site.", "In DD-RSH-CAM some of the charge is in a band at a charge of 0, so that state is left out.", "At a charge of −1 the extra electrons spread widely from each of the search's usual starting structures that settled in PBEsol, whose conduction band lies too low. So three distorted starting structures were relaxed again at a k-point where that band lies 0.44 eV higher. The lowest structure that kept those electrons localised was relaxed in r²SCAN at the usual k-point, and kept them there too.", "These further numbers aren't settled. A state at a charge of 0 isn't counted, since some of the charge is in a band. If it is counted, then by DD-RSH-CAM's own states, at +1, 0 and −1, (+1/0) lies 0.66 eV inside the conduction band. The energy of so spread an electron depends on the cell. At its one k-point, the perfect crystal's lowest empty level lies 0.99 eV above the conduction-band bottom, and the electron gains up to 0.20 eV by exchange with itself."]}, "run_times": {"this_property": ["Our DFT code, r²SCAN DFPT permittivity and Born charges with their ground state (8 atoms, 200 k-points, further k-points of its own for the field's response): 6.6 min on 4 vCPUs (Intel Xeon 6975P-C).", "Our DFT code, RPA@r²SCAN dielectric matrix at one q-point with its ground state (8 atoms, 4 k-points, 778 empty bands, 150 eV screening cutoff): 20 s on 16 vCPUs (Intel Xeon).", "Our DFT code, DD-RSH-CAM single point (8 atoms, 75 k-points): 59 s on 16 vCPUs (Intel Xeon).", "Our DFT code, DD-RSH-CAM's screened stand-in single point with band energies (8 atoms, 75 k-points, bands at 1 k-point): 42 s on 16 vCPUs (AMD EPYC).", "Our DFT code, r²SCAN single point (8 atoms, 4×4×4 k-mesh): 13 s on 4 vCPUs (Intel Xeon).", "Our DFT code, HSE06 single point with band energies (8 atoms, 75 k-points, bands at 1 k-point): 63 s on 16 vCPUs (Intel Xeon).", "Our DFT code, r²SCAN single point with band energies (8 atoms, 5×5×5 k-mesh, bands at 4 k-points): 13 s on 4 vCPUs (Intel Xeon).", "Our DFT code, r²SCAN DFPT Γ-point phonons, permittivity and Born charges with their ground state (8 atoms, 200 k-points, further k-points of its own for the field's response): 2.5 min on 16 vCPUs (AMD EPYC).", "pydefect, finite-size charge corrections, 16 runs: 1 to 3 s each on 4 vCPUs, summing to 35 s.", "Its runs, timed or not, include those on the perfect crystal, and the semilocal search for the defect's structures."]}}